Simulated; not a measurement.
{"formula": "Ir2PtZn4", "space_group": "Cmmm", "property": "orbital make-up of the electronic states", "method": {"name": "r²SCAN, with Löwdin's projections of the states", "program": "our DFT code", "known_error": "In our tests on 61 crystals, our DFT code and VASP agreed within 0.05 eV on a centre and 1 point on a share nine times in ten, but another choice of orbitals often changes a share by 10 to 60% of itself, and typically moves a centre by 0.1 eV, or by 0.3 for an early metal's d and 0.7 for a metal's p."}, "notes": ["Our DFT code projects the states on free atoms' orbitals, made orthogonal by Löwdin's method, and our own script averages over energy, so counts and shares are approximate.", "A shell's centre is the mean energy of the middle 80% of its filled states, over all its element's atoms, and its marks are the means around their 10% and 90% points. Its count includes its share of the bonds, so a formally empty shell has one too.", "In our tests against measurement (in arXiv:1505.05245 and arXiv:2007.11150), r²SCAN put the d states of Zn and Cd 1.6 to 3.2 eV too high.", "Energies are from the Fermi level, and states are counted down to −12 eV, or −17 for Zn 3d. A shell may have gaps between its marks, so its centre is a mean and needn't be a level. Weight in a distant band can pull a mark far out, and the centre too.", "Densities of states are of both spins, and are converged to about 5%, except beside narrow peaks and in dips. Those at the Fermi level are averaged over about 0.1 eV, so beside a steep edge they take in its tail.", "The rest of the states lies in shells that aren't named, such as most elements' outer s, or in no orbital, as between the atoms. Most metals' empty p shells aren't projected on, so their neighbours' counts and shares take in part of that weight.", "These states are calculated without spin–orbit coupling, which would split Ir 5d and Pt 5d."], "structure": {"cell": {"a": 5.878, "b": 8.459, "c": 4.223}, "sites": [["Ir", "4i", 0, 0.2657, 0], ["Pt", "2c", 0.5, 0, 0.5], ["Zn", "4f", 0.25, 0.25, 0.5], ["Zn", "4g", 0.2169, 0, 0]], "relaxed_in": "r²SCAN", "starting_structure": "a calculated one from the Alexandria database"}, "values": {"filled_shells": {"Ir 5d": {"electrons_per_atom": 8.5, "centre_eV": -2.44, "lower_mark_eV": -5.6, "upper_mark_eV": -0.7}, "Pt 5d": {"electrons_per_atom": 9.4, "centre_eV": -3.13, "lower_mark_eV": -5.9, "upper_mark_eV": -1.1}, "Zn 3d": {"electrons_per_atom": 10.0, "centre_eV": -7.01, "lower_mark_eV": -7.5, "upper_mark_eV": -6.1}}, "states_at_the_fermi_level_per_eV_per_atom": 0.37, "mean_states_per_eV_per_atom_in_ranges_from_the_fermi_level": {"−1.5 to 0 eV": 0.79, "−0.3 to 0 eV": 0.52, "0 to 0.3 eV": 0.34, "0 to 1.5 eV": 0.26}, "shares_at_the_fermi_level_percent": {"Ir 5d": 48, "Pt 5d": 13, "Zn 3d": 3, "the rest": 36}, "states_at_the_fermi_level_per_eV_per_atom_of_its_element": {"Ir 5d": 0.63, "Pt 5d": 0.33, "Zn 3d": 0.02}}, "ground_state": {"method": "r²SCAN", "program": "our DFT code", "energy_above_hull_meV_per_atom": 44, "magnetic_order": "none"}, "notes_on_the_results": {"notes": ["Within 1.5 eV of the Fermi level the density of states, per eV and atom and averaged over about 0.1 eV, is highest (1.09) at the lower end of that range. Within 1.5 eV of the Fermi level it is lowest (0.19) at +0.75 eV."]}, "run_times": {"this_property": ["Our DFT code, r²SCAN single point with density of states (7 atoms, 576 k-points, 3,136-point k-mesh for the density of states): 19 s on 16 vCPUs (AMD EPYC)."]}}